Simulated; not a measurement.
{"formula": "Sc4BiPSe2", "space_group": "P2/m", "property": "relaxed structure and formation energy", "method": {"name": "r²SCAN", "program": "dft", "known_error": "On compounds other than oxides and halides in our tests, it missed measured formation enthalpies by 0.06 eV per atom and volumes by 1.6% on average. Its competing phases and elements may have used any of our builds. Put on one zero, their energies agreed within 0.13 meV per atom in nine of ten, but about one magnetic run in fifty ended in another state."}, "notes": ["A learned potential took the relaxation's first steps, and DFT finished it. No distortion of lower symmetry was looked for, except any that an order of spins or orbitals brings, so the crystal may be unstable against one.", "The values with spin–orbit coupling rest on a further run, with no atom moved. All the others leave it out.", "The hull is built from a list of measured and predicted phases of these elements, in the same method. Most of those were relaxed by a learned potential and then loosely by DFT, which in a few left the potential's cell as it was.", "In our tests the cohesive energies of 22 transition metals missed by 0.4 eV per atom on average, and a compound carries its elements' errors in proportion.", "Without spin–orbit coupling, which lowers free atoms of Tl, Pb, Bi and Po, the cohesive energy is too high.", "The states at the Fermi level are averaged over about 0.1 eV.", "A label such as Sc1 counts that element's sites, in the structure's order.", "Our list of phases has no other structure of this formula, so none was compared."], "structure": {"cell": {"a": 6.797, "b": 3.91, "c": 6.909, "beta": 109.17}, "sites": [["Sc", "2m", 0.2363, 0, 0.7238], ["Sc", "2n", 0.2524, 0.5, 0.2773], ["Bi", "1a", 0, 0, 0], ["P", "1f", 0, 0.5, 0.5], ["Se", "1e", 0.5, 0.5, 0], ["Se", "1g", 0.5, 0, 0.5]], "relaxed_in": "r²SCAN", "before_relaxation": {"source": "a calculated one from the Alexandria database", "space_group": "P2/m", "cell": {"a": 6.797, "b": 3.915, "c": 6.944, "beta": 109.25}, "sites": [["Sc", "2m", 0.2373, 0, 0.7231], ["Sc", "2n", 0.2534, 0.5, 0.2802], ["Bi", "1a", 0, 0, 0], ["P", "1f", 0, 0.5, 0.5], ["Se", "1e", 0.5, 0.5, 0], ["Se", "1g", 0.5, 0, 0.5]]}}, "values": {"formation_energy_eV_per_atom": -1.521, "energy_above_hull_meV_per_atom": 83, "cohesive_energy_eV_per_atom": 4.88, "band_gap_eV": 0.0, "states_at_fermi_level_per_eV_per_atom": 0.47, "unenhanced_sommerfeld_coefficient_mJ_per_K2_per_mol_of_atoms": 1.11, "density_g_per_cm3": 5.53, "volume_Å3_per_atom": 21.68, "magnetic_order": "none", "formation_energy_with_spin_orbit_eV_per_atom": -1.516, "band_gap_with_spin_orbit_eV": 0.0, "states_at_fermi_level_with_spin_orbit_per_eV_per_atom": 0.48, "dimensions_of_bonding": 3, "is_polar": false, "nearest_neighbours_Å": {"Sc–P": 2.65, "Sc–Se": 2.71, "Sc–Bi": 2.87}, "neighbours": {"Sc1": "2 P at 2.68 Å, 3 Se (1 at 2.72 and 2 at 2.90 Å), 1 Bi at 2.87 Å and 3 Sc (1 at 3.66 and 2 at 3.68 Å)", "Sc2": "1 P at 2.65 Å, 3 Se (2 at 2.71 and 1 at 2.94 Å), 2 Bi at 2.88 Å and 7 Sc at 3.68 to 3.91 Å", "Bi": "6 Sc (2 at 2.87 and 4 at 2.88 Å) [octahedron, angles 84 to 96°]", "P": "6 Sc (2 at 2.65 and 4 at 2.68 Å)", "Se1": "6 Sc (4 at 2.90 and 2 at 2.94 Å)", "Se2": "6 Sc (4 at 2.71 and 2 at 2.72 Å)"}, "shortest_distances_of_other_pairs_Å": {"Bi–Bi": 3.91}, "lowest_mixture_of_other_formulas": [{"formula": "Sc6PSe5", "space_group": "C2/m", "share_of_atoms": 0.375, "formation_energy_eV_per_atom": -1.851, "structure_is_from": "Alexandria"}, {"formula": "Sc2PSe", "space_group": "P6_3/mmc", "share_of_atoms": 0.375, "formation_energy_eV_per_atom": -1.861, "structure_is_by_analogy": true}, {"formula": "ScBi", "space_group": "P6_3/mmc", "share_of_atoms": 0.25, "formation_energy_eV_per_atom": -0.85, "structure_is_from": "our own calculations"}], "energy_above_that_mixture_meV_per_atom": 83}, "notes_on_the_results": {"notes": ["Through its 2 P and 3 Se, Sc1 shares edges with 8 Sc, and corners with 9 Sc (Sc–P/Se–Sc 93 to 180°). Through its 1 P and 3 Se, Sc2 shares edges with 5 Sc, and corners with 10 Sc (Sc–P/Se–Sc 93 to 180°). That count leaves out Bi.", "The formation energy is relative to hcp Sc (ferromagnetic in r²SCAN, unlike the real metal; the moments lower that metal by about 40 meV per Sc atom), rhombohedral Bi, black P (measured enthalpies usually start from red P or else from white P, which lies higher) and trigonal Se.", "No lower state came from starting with parallel spins."]}, "run_times": {"relaxation_and_ground_state": ["The learned potential PET-MAD, first guess at the structure, which DFT may not use (8 atoms): 12 s on 4 vCPUs (AMD EPYC).", "r²SCAN single point, 4 runs (8 atoms): from 14 s (200 k-points, light settings) to 25 s (200 k-points, spin-polarised, light settings) on 4 vCPUs (AMD EPYC), summing to 76 s.", "r²SCAN single point (8 atoms, 490 k-points): 10 s on 16 vCPUs (AMD EPYC).", "r²SCAN relaxation (8 atoms, 240 k-points, 5 steps): 11 s on 16 vCPUs (AMD EPYC).", "r²SCAN single point with band energies (8 atoms, 250 k-points, bands at 366 k-points): 14 s on 16 vCPUs (AMD EPYC).", "r²SCAN single point with density of states (8 atoms, 120 k-points, 960-point k-mesh for the density of states): 12 s on 16 vCPUs (AMD EPYC).", "r²SCAN+SOC single point with density of states (8 atoms, 120 k-points, 960-point k-mesh for the density of states): 30 s on 16 vCPUs (AMD EPYC).", "Together these used 26 vCPU-minutes."]}}